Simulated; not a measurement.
{"formula": "K2GdF5", "space_group": "Pnma", "property": "orbital make-up of the electronic states", "method": {"name": "r²SCAN, with Löwdin's projections of the states", "program": "our DFT code", "known_error": "In our tests on 61 crystals, our DFT code and VASP agreed within 0.05 eV on a centre and 1 point on a share nine times in ten, but another choice of orbitals often changes a share by 10 to 60% of itself, and typically moves a centre by 0.1 eV, or by 0.3 for an early metal's d and 0.7 for a metal's p."}, "notes": ["Our DFT code projects the states on free atoms' orbitals, made orthogonal by Löwdin's method, and our own script averages over energy, so counts and shares are approximate.", "A shell's centre is the mean energy of the middle 80% of its filled states, over all its element's atoms, and its marks are the means around their 10% and 90% points. Its count includes its share of the bonds, so a formally empty shell has one too.", "What a shell has below the lowest energy that is counted, as in the 2s bands of N, O and F, is left out, so its count can be short.", "r²SCAN puts Gd's filled 4f states about 3 eV too high, and its empty ones too low.", "Energies are from the valence-band top, and states are counted down to −12 eV, or −17 for K 3p. A shell may have gaps between its marks, so its centre is a mean and needn't be a level. Weight in a distant band can pull a mark far out, and the centre too.", "The shares of the highest filled and the lowest empty state are means over any states that are degenerate with them. Those within 0.3 eV can differ, since a flatter band nearby can outweigh that state.", "The rest of the states lies in shells that aren't named, such as most elements' outer s, or in no orbital, as between the atoms. Most metals' empty p shells aren't projected on, so their neighbours' counts and shares take in part of that weight.", "The d shell of Gd is wide enough to take in part of the neighbours' states, so its weight in the filled states can be too high.", "These states are calculated without spin–orbit coupling, which would split Gd 4f.", "The remaining notes are on the crystal's structure and ground state.", "The gap of a halide in r²SCAN is typically 25 to 35% too narrow, by our tests.", "r²SCAN can choose the wrong magnetic order, or give one to a crystal that really has none."], "caution": "The crystal's structure or ground state is in some doubt; see the notes after the results.", "values": {"filled_shells": {"K 3p": {"electrons_per_atom": 6.0, "centre_eV": -9.59, "lower_mark_eV": -9.7, "upper_mark_eV": -9.4}, "Gd 5d": {"electrons_per_atom": 1.0, "centre_eV": -2.11, "lower_mark_eV": -2.7, "upper_mark_eV": -1.1}, "Gd 4f": {"electrons_per_atom": 7.1, "centre_eV": -0.67, "lower_mark_eV": -1.6, "upper_mark_eV": -0.2}, "F 2p": {"electrons_per_atom": 5.7, "centre_eV": -1.3, "lower_mark_eV": -2.4, "upper_mark_eV": -0.4}}, "shares_within_0.3_eV_of_the_valence_band_top_percent": {"Gd 4f": 53, "F 2p": 46, "the rest": 1}, "shares_within_0.3_eV_of_the_conduction_band_bottom_percent": {"Gd 4f": 98, "F 2p": 1, "the rest": 1}, "shares_of_the_highest_filled_state_percent": {"F 2p": 51, "Gd 4f": 48, "the rest": 1}, "shares_of_the_lowest_empty_state_percent": {"Gd 4f": 98, "the rest": 2}}, "structure": {"cell": {"a": 10.749, "b": 7.357, "c": 6.59}, "sites": [["K", "8d", 0.1711, 0.0035, 0.0341], ["Gd", "4c", 0.0034, 0.25, 0.5665], ["F", "4c", 0.0111, 0.25, 0.9037], ["F", "4c", 0.17, 0.25, 0.3652], ["F", "4c", 0.303, 0.25, 0.8344], ["F", "8d", 0.079, 0.5343, 0.6493]], "relaxed_in": "r²SCAN", "starting_structure": "a calculated one from the Materials Project"}, "ground_state": {"method": "r²SCAN", "program": "our DFT code", "energy_above_hull_meV_per_atom": 0, "magnetic_order": "antiferromagnetic", "kind_of_order_is_decided_in_this_method": false}, "notes_on_the_results": {"notes": ["The highest energy at which K 3p holds most of the states is −9.34 eV, and the next band begins 6.50 eV above that.", "The remaining notes are on the crystal's structure and ground state.", "The magnetic order is undecided, since the lowest states are too close to rank with confidence."]}, "run_times": {"this_property": ["Our DFT code, r²SCAN single point with density of states (32 atoms, 48 k-points, 432-point k-mesh for the density of states, spin-polarised): 7.1 min on 16 vCPUs (AMD EPYC)."]}}